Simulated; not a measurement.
{"formula": "ScCoC2", "space_group": "P4/nmm", "property": "electric field gradients and quadrupole couplings", "method": {"name": "r²SCAN", "program": "dft", "known_error": "In our tests on 74 crystals, 83 quadrupole couplings of various elements lay typically 10% from the measured ones, and within 25% four times in five, though small ones can be far off."}, "notes": ["The gradients are for atoms at rest. Vzz is the tensor's principal value of largest size. A coupling is the size of eQVzz/h, for the isotope's tabulated quadrupole moment Q (Stone, IAEA, INDC(NDS)-0833, 2021). A site's number counts its element's sites in the structure's order.", "The remaining notes are on the crystal's structure and ground state.", "A real form can lie above another if it is made at high pressure or temperature. DFT can also misrank two forms, as r²SCAN puts rutile above anatase, and hcp Co above bcc.", "r²SCAN puts the magnetic metals Cr, Fe and Co too low in energy beside many of their compounds, so one that has been made can seem unstable, most of all where that element is among its competing phases."], "caution": "Some of these results are doubtful; see the notes after them.", "structure": {"origin_choice": 2, "cell": {"a": 3.339, "c": 7.173}, "sites": [["Sc", "2c", 0.25, 0.25, 0.346], ["Co", "2a", 0.75, 0.25, 0], ["C", "2c", 0.25, 0.25, 0.6533], ["C", "2c", 0.25, 0.25, 0.8502]], "relaxed_in": "r²SCAN", "starting_structure": "a calculated one from the Materials Project"}, "values": {"sites": {"Sc": {"Vzz_1e21_V_per_m2": 0.61, "asymmetry": 0.0, "Vzz_axis": "along c (towards a neighbouring C)", "isotope": "45Sc", "quadrupole_coupling_size_MHz": 3.26, "highest_NQR_line_MHz": 0.699}, "Co": {"Vzz_1e21_V_per_m2": 1.48, "asymmetry": 0.0, "isotope": "59Co", "quadrupole_coupling_size_MHz": 15.1, "highest_NQR_line_MHz": 3.23}, "C1": {"Vzz_1e21_V_per_m2": -1.17, "asymmetry": 0.0}, "C2": {"Vzz_1e21_V_per_m2": -2.29, "asymmetry": 0.0}}}, "ground_state": {"method": "r²SCAN", "program": "dft", "energy_above_hull_meV_per_atom": 9, "magnetic_order": "none"}, "notes_on_the_results": {"notes": ["At Co, C1 and C2, a coarser mesh of k-points may change the gradient by up to a quarter, or by 0.04 × 10²¹ V/m² where it is small.", "The remaining notes are on the crystal's structure and ground state.", "Another structure of this formula, one built by analogy with a form of LuCoC₂, in space group Amm2, lies 7 meV per atom below the crystal."]}, "run_times": {"this_property": ["r²SCAN single point with electric field gradients (8 atoms, 4,624 k-points): 10 s on 16 vCPUs (AMD EPYC).", "r²SCAN single point with electric field gradients (8 atoms, 2,352 k-points): 19 s on 4 vCPUs (AMD EPYC).", "Together these used 3.9 vCPU-minutes."]}}